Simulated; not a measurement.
{"formula": "Hf2As2TeS", "space_group": "Imm2", "property": "relaxed structure and formation energy", "method": {"name": "r²SCAN", "program": "dft", "known_error": "On compounds other than oxides and halides in our tests, it missed measured formation enthalpies by 0.06 eV per atom and volumes by 1.6% on average. Its competing phases and elements may have used any of our builds. Put on one zero, their energies agreed within 0.13 meV per atom in nine of ten, but about one magnetic run in fifty ended in another state."}, "notes": ["A learned potential took the relaxation's first steps, and DFT finished it. No distortion of lower symmetry was looked for, except any that an order of spins or orbitals brings, so the crystal may be unstable against one.", "The values with spin–orbit coupling rest on a further run, with no atom moved. All the others leave it out.", "The hull is built from a list of measured and predicted phases of these elements, in the same method. Most of those were relaxed by a learned potential and then loosely by DFT, which in a few left the potential's cell as it was.", "In our tests the cohesive energies of 22 transition metals missed by 0.4 eV per atom on average, and a compound carries its elements' errors in proportion.", "A label such as Hf1 counts that element's sites, in the structure's order.", "Our list of phases has no other structure of this formula, so none was compared."], "caution": "Some of these results are doubtful; see the notes after them.", "structure": {"cell": {"a": 3.655, "b": 5.295, "c": 12.919}, "sites": [["Hf", "2a", 0, 0, 0], ["Hf", "2a", 0, 0, 0.255], ["As", "4d", 0, 0.239, 0.6241], ["Te", "2b", 0, 0.5, 0.3322], ["S", "2b", 0, 0.5, 0.907]], "relaxed_in": "r²SCAN", "before_relaxation": {"source": "a calculated one from the Open Quantum Materials Database", "space_group": "Imm2", "cell": {"a": 3.649, "b": 5.328, "c": 12.936}, "sites": [["Hf", "2a", 0, 0, 0], ["Hf", "2a", 0, 0, 0.2556], ["As", "4d", 0, 0.2404, 0.6248], ["Te", "2b", 0, 0.5, 0.3308], ["S", "2b", 0, 0.5, 0.9083]]}}, "values": {"formation_energy_eV_per_atom": -1.031, "energy_above_hull_meV_per_atom": 99, "cohesive_energy_eV_per_atom": 4.98, "band_gap_eV": 0.0, "states_at_fermi_level_per_eV_per_atom": 0.08, "unenhanced_sommerfeld_coefficient_mJ_per_K2_per_mol_of_atoms": 0.19, "density_g_per_cm3": 8.85, "volume_Å3_per_atom": 20.84, "magnetic_order": "none", "formation_energy_with_spin_orbit_eV_per_atom": -1.029, "band_gap_with_spin_orbit_eV": 0.0, "states_at_fermi_level_with_spin_orbit_per_eV_per_atom": 0.08, "dimensions_of_bonding": 3, "is_polar": true, "nearest_neighbours_Å": {"As–As": 2.53, "Hf–S": 2.68, "Hf–As": 2.8, "Hf–Te": 2.83}, "neighbours": {"Hf1": "4 As at 2.80 Å, 2 Te at 2.84 Å, 2 S at 2.91 Å and 1 Hf at 3.29 Å", "Hf2": "2 S at 2.68 Å, 2 Te at 2.83 Å, 4 As at 2.85 Å and 1 Hf at 3.29 Å", "As": "2 As at 2.53 and 2.76 Å and 4 Hf (2 at 2.80 and 2 at 2.85 Å)", "Te": "4 Hf (2 at 2.83 and 2 at 2.84 Å)", "S": "4 Hf (2 at 2.68 and 2 at 2.91 Å)"}, "lowest_mixture_of_other_formulas": [{"formula": "HfAsS", "space_group": "Immm", "share_of_atoms": 0.5, "formation_energy_eV_per_atom": -1.341, "structure_is_from": "Alexandria"}, {"formula": "HfAs2", "space_group": "Pnma", "share_of_atoms": 0.25, "formation_energy_eV_per_atom": -0.842, "structure_is_from": "the Materials Project"}, {"formula": "HfTe2", "space_group": "P-3m1", "share_of_atoms": 0.25, "formation_energy_eV_per_atom": -0.994, "structure_is_from": "the Materials Project"}], "energy_above_that_mixture_meV_per_atom": 99}, "notes_on_the_results": {"notes": ["The states at the Fermi level are averaged over about 0.1 eV. Its bands overlap so little that this average may be what gives it most of them, so they and the Sommerfeld coefficient are only rough.", "Through its 4 As, 2 Te and 2 S, each Hf shares faces with 3 Hf, edges with 6 Hf, and corners with 2 Hf.", "The formation energy is relative to hcp Hf, black As (not its usual form), trigonal Te and orthorhombic S₈.", "No lower state came from starting with parallel spins.", "It has no gap, as the valence and conduction bands overlap, by at least 0.15 eV.", "With spin–orbit coupling it has no gap, as the valence and conduction bands overlap by at least 0.16 eV. Without it there is none, as they overlap by at least 0.15 eV. The two overlaps come from different k-points, so a change in them needn't all be the coupling's.", "Its bands, in r²SCAN, touch or overlap only slightly, and that functional can close a real gap."]}, "run_times": {"relaxation_and_ground_state": ["The learned potential PET-MAD, first guess at the structure, which DFT may not use (6 atoms): 14 s on 4 vCPUs (AMD EPYC).", "r²SCAN single point, 5 runs (6 atoms): from 13 s (72 k-points, spin-polarised) to 32 s (768 k-points) on 4 vCPUs, summing to 1.7 min.", "r²SCAN relaxation (6 atoms, 320 k-points, 8 steps): 48 s on 4 vCPUs (AMD EPYC).", "r²SCAN relaxation (6 atoms, 768 k-points, 5 steps): 20 s on 16 vCPUs (AMD EPYC).", "r²SCAN single point with band energies, 2 runs (6 atoms, 432 k-points): 20 s (bands at 327 k-points) and 21 s (bands at 959 k-points) on 16 vCPUs (AMD EPYC).", "r²SCAN single point with band energies (6 atoms, 432 k-points, bands at 26 k-points): 21 s on 4 vCPUs (Intel Xeon).", "r²SCAN single point with density of states (6 atoms, 243 k-points, 1,944-point k-mesh for the density of states): 12 s on 16 vCPUs (AMD EPYC).", "r²SCAN+SOC single point with density of states (6 atoms, 243 k-points, 1,944-point k-mesh for the density of states): 39 s on 16 vCPUs (AMD EPYC).", "r²SCAN+SOC single point with band energies (6 atoms, 243 k-points, bands at 10 k-points): 12 s on 16 vCPUs (AMD EPYC).", "Together these used 46 vCPU-minutes."]}}